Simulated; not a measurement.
{"formula": "AgZnVO4", "space_group": "I-4", "property": "relaxed structure and formation energy", "method": {"name": "r²SCAN", "program": "dft", "known_error": "On oxides and halides in our tests, it missed measured formation enthalpies by 0.07 eV per atom and volumes by 1% on average. Its competing phases and elements may have used any of our builds. Put on one zero, their energies agreed within 0.13 meV per atom in nine of ten, but about one magnetic run in fifty ended in another state."}, "notes": ["A learned potential took the relaxation's first steps, and DFT finished it. No distortion of lower symmetry was looked for, except any that an order of spins or orbitals brings, so the crystal may be unstable against one.", "The hull is built from a list of measured and predicted phases of these elements, in the same method. Most of those were relaxed by a learned potential and then loosely by DFT, which in a few left the potential's cell as it was.", "In our tests the cohesive energies of 22 transition metals missed by 0.4 eV per atom on average, and a compound carries its elements' errors in proportion.", "The formation energy is relative to fcc Ag, hcp Zn, bcc V and O₂ molecules.", "Our list of phases has no other structure of this formula, so none was compared.", "r²SCAN puts Cu's and Ag's filled d levels too high, so such a compound's gap is typically 0.8 to 1.5 eV too narrow, and can close."], "structure": {"cell": {"a": 5.113, "c": 8.162}, "sites": [["Ag", "2a", 0, 0, 0], ["Zn", "2b", 0, 0, 0.5], ["V", "2c", 0, 0.5, 0.25], ["O", "8g", 0.1582, 0.2746, 0.3704]], "relaxed_in": "r²SCAN", "before_relaxation": {"source": "a calculated one from the Alexandria database", "space_group": "I-4", "cell": {"a": 5.203, "c": 8.328}, "sites": [["Ag", "2a", 0, 0, 0], ["Zn", "2b", 0, 0, 0.5], ["V", "2c", 0, 0.5, 0.25], ["O", "8g", 0.1581, 0.2748, 0.3711]]}}, "values": {"formation_energy_eV_per_atom": -1.794, "energy_above_hull_meV_per_atom": 19, "cohesive_energy_eV_per_atom": 4.7, "band_gap_eV": 2.49, "gap_is_direct": false, "least_direct_gap_eV": 2.58, "density_g_per_cm3": 4.48, "volume_Å3_per_atom": 15.24, "magnetic_order": "none", "dimensions_of_bonding": 3, "is_polar": false, "nearest_neighbours_Å": {"V–O": 1.72, "Zn–O": 1.94, "Ag–O": 2.35}, "neighbours": {"Ag": "4 O at 2.35 Å [AgO₄ tetrahedron, angles 102 to 126°]", "Zn": "4 O at 1.94 Å [ZnO₄ tetrahedron, angles 107 to 114°]", "V": "4 O at 1.72 Å [VO₄ tetrahedron]", "O": "1 V at 1.72 Å, 1 Zn at 1.94 Å (V–O–Zn 127°) and 1 Ag at 2.35 Å"}, "shortest_distances_of_other_pairs_Å": {"Ag–V": 3.27, "Zn–V": 3.27, "Ag–Zn": 3.62}, "lowest_mixture_of_other_formulas": [{"formula": "Zn3V2O8", "space_group": "Cmce", "share_of_atoms": 0.619, "formation_energy_eV_per_atom": -2.151, "structure_is_from": "the Materials Project"}, {"formula": "Ag3VO4", "space_group": "C2/c", "share_of_atoms": 0.381, "formation_energy_eV_per_atom": -1.264, "structure_is_from": "the Materials Project"}], "energy_above_that_mixture_meV_per_atom": 19}, "notes_on_the_results": {"notes": ["Through its 4 O, Ag shares corners with 4 Zn and 4 V. Through its 4 O, Zn shares corners with 4 Ag and 4 V. Through its 4 O, V shares corners with 4 Ag and 4 Zn.", "No moments survive from a start with parallel spins.", "The band gap is indirect, from the zone-boundary point k = (0.5, 0.5, 0) to the zone-boundary point k = (0, 0, 1). The least direct gap lies at a point near k = (0.1, 0.03, 1). Here k is in the reciprocal axes of the conventional cell."]}, "run_times": {"relaxation_and_ground_state": ["The learned potential PET-OMat, first guess at the structure, which DFT may not use (7 atoms): 8 s on 4 vCPUs (Intel Xeon).", "r²SCAN single point, 2 runs (7 atoms): 13 s (400 k-points) and 15 s (5×5×5 k-mesh, spin-polarised) on 4 vCPUs (AMD EPYC).", "r²SCAN relaxation (7 atoms, 5×5×5 k-mesh, 5 steps): 15 s on 4 vCPUs (AMD EPYC).", "r²SCAN single point with band energies, 3 runs (7 atoms, 5×5×5 k-mesh): from 10 s (bands at 15 k-points) to 16 s (bands at 79 k-points) on 4 vCPUs (AMD EPYC), summing to 37 s.", "Together these used 5.9 vCPU-minutes."]}}